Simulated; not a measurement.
{"formula": "C11H8N4", "space_group": "P2_1/m", "property": "refractive index and optical absorption", "method": {"name": "r²SCAN+rVV10 by independent particles, moved to HSE06's gap, without excitons, local fields, phonons or spin–orbit coupling", "program": "dft", "known_error": "In our tests on three crystals of molecules or rare-gas atoms the refractive index was 6 to 9% too high, partly because their relaxed cells are denser than the measured ones."}, "notes": ["Local fields, which are strong in a molecule or a molecular ion, would lower the index most along its bonds, and can halve the birefringence.", "The onsets rest on HSE06's gap, which is too narrow in such crystals, and leave out excitons, which lower a real edge and so take back much of that error, or reverse it. In our two tests, that gap lay 0.3 and 0.4 eV above the measured edge of absorption.", "Coordinates of k are in the reciprocal axes of the conventional cell."], "caution": "The crystal's structure or ground state is in some doubt; see the notes after the results.", "values": {"refractive_index_at_long_wavelengths": 2.11, "electronic_permittivity": 4.82, "refractive_index_at_589_nm": 2.74, "refractive_index_at_589_nm_by_polarisation": {"at 26° from a": 1.59, "at 35° from c": 1.93, "along b": 4.69}, "birefringence_at_long_wavelengths": 1.387, "birefringence_at_589_nm": 3.101, "abbe_number": null, "onset_of_direct_absorption_at_1_per_μm_eV": 2.14, "onset_above_band_gap_eV": 0.37, "onset_of_direct_absorption_at_10_per_μm_eV": 2.35, "direct_absorption_at_589_nm_per_μm": 0, "efficiency_of_an_ideal_solar_cell_0.5_μm_thick_by_direct_absorption_percent": 15.5}, "structure": {"cell": {"a": 3.788, "b": 13.037, "c": 9.004, "beta": 99.17}, "sites": [["C", "2e", 0.1151, 0.25, 0.1266], ["C", "4f", 0.0248, 0.6544, 0.9675], ["C", "4f", 0.2298, 0.6981, 0.1085], ["C", "4f", 0.3776, 0.1983, 0.6416], ["C", "4f", 0.4124, 0.5203, 0.6759], ["C", "4f", 0.4226, 0.6417, 0.2335], ["H", "2e", 0.406, 0.25, 0.1518], ["H", "2e", 1.0208, 0.25, 0.2349], ["H", "4f", 0.1877, 0.1032, 0.0087], ["H", "4f", 0.1969, 0.606, 0.9101], ["H", "4f", 0.2242, 0.1554, 0.5501], ["N", "4f", 0.2671, 0.586, 0.6018], ["N", "4f", 0.4118, 0.5413, 0.2238]], "relaxed_in": "r²SCAN+rVV10", "starting_structure": "a measured one from the Crystallography Open Database"}, "ground_state": {"method": "r²SCAN+rVV10", "program": "dft", "energy_above_hull_meV_per_atom": 311, "magnetic_order": "none"}, "notes_on_the_results": {"notes": ["Every transition is moved up by 0.71 eV, which makes the least direct gap 2.13 eV, as in HSE06. The band gap in HSE06 is 1.78 eV, and without phonons nothing is absorbed between the two.", "The transition across r²SCAN+rVV10's least direct gap, at a point near k = (0.44, 0, −0.15), is forbidden or nearly so: its Kane energy 2|p|²/m is under 0.01 eV. The first transition at that point whose mean Kane energy is 1 eV or more lies 0.24 eV higher.", "Some polarisation reaches 1 per μm at 2.13 eV, and at 2.93 eV all of them do, a spread of 0.80 eV. The first polarisation lies along b and the last along a, 90° apart.", "Up to 9 eV, the mean ε₂, smoothed by 0.1 eV, has 5 peaks, of which the lowest in energy and the most prominent are 13 at 2.5 eV, 1.2 at 4.2 eV, 2.3 at 5.6 eV and 3.4 at 7.9 eV.", "The mean index rises by 0.3943 from 656 to 486 nm, for an Abbe number of 4.4, which doesn't count, since the crystal absorbs at or near those wavelengths.", "The mean indices, the absorption, its onsets and the efficiency are from n and k averaged over the three principal polarisations, whose permittivities are the eigenvalues of the complex tensor. The electronic permittivity is the mean of those eigenvalues in the static limit, and so needn't be the mean index squared.", "Sunlight (AM1.5G) offers 20.3 mA/cm² above the band gap of 1.78 eV, of which a film 500 nm thick on a mirror, with no reflection at its front, absorbs 11.5 by direct transitions. With only the radiative loss of a perfect absorber with that gap, a film's efficiency would be 15.5%. With so indirect a gap a real film also absorbs with a phonon's help, as silicon does, and could be far more efficient.", "At photon energies where a polarisation has a negative ε₁ and an ε₂ under 0.05, it reflects light and hardly absorbs it, so its k counts as zero in the absorption, the onsets and the efficiency.", "The remaining notes are on the crystal's structure and ground state.", "Its volume ends 8% smaller and its cell's a ends 6% shorter than in the measured structure from which it began. The calculation leaves out thermal and zero-point expansion.", "In our tests on crystals of molecules, so narrow a gap in r²SCAN+rVV10 was typically 25 to 40% narrower than HSE06's, which may itself be too narrow."]}, "run_times": {"this_property": ["HSE06 single point with band energies (46 atoms, 48 k-points, bands at 7 k-points): 24 s on 32 vCPUs (AMD EPYC).", "r²SCAN+rVV10 single point with independent-particle optics (46 atoms, 48 k-points, 181 bands, k·p interpolation between the k-points): 46 s on 16 vCPUs (AMD EPYC).", "r²SCAN+rVV10 single point with independent-particle optics (46 atoms, 48 k-points, 1 k-point for the optics, 55 empty bands): 23 s on 16 vCPUs (AMD EPYC).", "Together these used 31 vCPU-minutes."]}}